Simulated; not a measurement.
{"formula": "MnMoO4", "space_group": "C2/m", "property": "relaxed structure and ground state", "method": {"name": "rVV10", "program": "VASP 6.6.1", "in_general": "The crystal is relaxed with density functional theory in VASP, a plane-wave PAW code, using rVV10, a nonlocal van der Waals functional, with spin. DFT starts from a learned potential's guess (PET-MAD or PET-OMat) where that lies near the starting structure, and from the starting structure too where the guess goes far. A few collinear magnetic orders are tried wherever a moment survives, and the relaxation keeps the starting symmetry unless such an order lowers it. All this is at 0 K, for perfectly ordered crystals, without zero-point energy, spin–orbit coupling or a Hubbard U. VASP gives the energies, forces and stresses, and our own optimiser moves the atoms and the cell, with the stress corrected for the finite cutoff.", "caveats": ["This functional's exchange is a GGA's, which makes a magnetic insulator's gap far too narrow, or closes it. In our test rev-vdW-DF2 gave NiCl₂ 1.0 eV, where HSE06 gave 4.2."]}, "notes": ["This functional's exchange is a GGA's, which makes a magnetic insulator's gap far too narrow, or closes it. In our test rev-vdW-DF2 gave NiCl₂ 1.0 eV, where HSE06 gave 4.2."], "caution": "Some of these results are doubtful; see the notes after them.", "structure": {"cell": {"a": 10.507, "b": 9.502, "c": 7.171, "beta": 106.95}, "sites": [["Mn", "4g", 0, 0.1842, 0], ["Mn", "4i", 0.2061, 0, 0.3631], ["Mo", "4h", 0, 0.2499, 0.5], ["Mo", "4i", 0.2697, 0, 0.9056], ["O", "4i", 0.1408, 0, 0.0372], ["O", "4i", 0.1977, 0, 0.6465], ["O", "8j", 0.0432, 0.1524, 0.3056], ["O", "8j", 0.1351, 0.3444, 0.0275], ["O", "8j", 0.1415, 0.355, 0.6103]], "relaxed_in": "rVV10", "starting_structure": "a measured one from the Crystallography Open Database", "before_relaxation": {"space_group": "C2/m", "cell": {"a": 10.469, "b": 9.516, "c": 7.143, "beta": 106.28}, "sites": [["Mn", "4g", 0, 0.183, 0], ["Mn", "4i", 0.2047, 0, 0.3613], ["Mo", "4h", 0, 0.2516, 0.5], ["Mo", "4i", 0.2707, 0, 0.905], ["O", "4i", 0.1413, 0, 0.0365], ["O", "4i", 0.2029, 0, 0.6534], ["O", "8j", 0.0416, 0.1545, 0.3096], ["O", "8j", 0.1355, 0.3496, 0.0302], ["O", "8j", 0.1369, 0.3548, 0.6083]]}}, "values": {"volume_Å3_per_atom": 14.27, "density_g_per_cm3": 4.17, "formation_energy_eV_per_atom": -1.988, "band_gap_eV": 1.18, "least_direct_gap_eV": 1.18, "magnetic_order": "antiferromagnetic", "net_spin_moment_μB_per_formula_unit": 0.0, "largest_atomic_spin_moment_μB": 3.89}, "measured": ["Measured at an unlisted temperature: a = 10.469 Å, b = 9.516 Å, c = 7.143 Å and β = 106.28° (Abrahams and Reddy, Journal of Chemical Physics 43, 2533, 1965; COD 1527061). The relaxed volume is 0.3% larger. In the measured cell, the relaxed fractional coordinates put every atom within 0.07 Å of its measured place."], "notes_on_the_results": {"notes": ["Relaxed MnMoO₄: space group C2/m, 24 atoms in the primitive cell, 14.27 Å³ per atom, 4.17 g/cm³", "Neighbours: Mn1 and Mn2 have 6 O at 2.05 to 2.26 Å [MnO₆ octahedron, uneven bonds, angles 78 to 99°]. Mo1 and Mo2 have 4 O at 1.77 to 1.86 Å [MoO₄ tetrahedron, angles 105 to 119°]. O1 has 1 Mo at 1.86 Å and 3 Mn (1 at 2.24 and 2 at 2.26 Å). O2, O4 and O5 have 1 Mo at 1.77 to 1.79 Å and 1 Mn at 2.05 to 2.08 Å (Mo–O–Mn 154 to 165°). O3 has 1 Mo at 1.84 Å and 2 Mn at 2.13 and 2.19 Å. The shortest Mn–Mn distance is 3.35 Å and Mn–Mo 3.53 Å.", "Formation energy: −1.988 eV per atom, from antiferromagnetic γ-Mn (space group I4/mmm, not its usual form), bcc Mo (space group Im-3m) and O₂ molecules.", "Magnetism: antiferromagnetic, with no net moment. Spins are opposed in half of the Mn1–Mn2 pairs at 3.35 Å and in all of the Mn1–Mn1 pairs at 3.50 Å. The spins form (1 1 −2) layers 1.1 to 1.2 Å apart, three up and three down. The moments within atomic spheres, whose radii are about 0.4 of each atom's shortest bond and so grow with it, are Mn1 ±3.88, Mn2 ±3.89 μB.", "This is the lowest state found from 14 collinear starts. On the structure relaxed from parallel spins, rougher runs with fewer k-points give the states these energies in meV per Mn, by the share of pairs that are opposed: this order (half of Mn1–Mn2 at 3.37 Å, half of Mn2–Mn2 at 5.13 Å and all at 5.27 Å), −30; half of Mn1–Mn2 at 3.37 Å, all of Mn2–Mn2 at 5.13 Å and none at 5.27 Å, −29; none of Mn1–Mn2 at 3.37 Å, all of Mn2–Mn2 at 5.13 Å and none at 5.27 Å, −28; all of Mn1–Mn2 at 3.37 Å, half of Mn2–Mn2 at 5.13 Å and none at 5.27 Å, −28; parallel, 0. With each relaxed and with the full k-points, this state lies 31 meV per Mn below parallel spins. In the rougher runs, another order has nearly this one's energy, and a gap in rVV10 that is about 0.3 eV narrower. The list leaves out further states, from −28 up.", "This order shifts atoms by up to 0.02 Å, which is averaged out in the structure above.", "Band gap (rVV10): 1.18 eV, direct. That is in the zone of the magnetic cell, which is twice as large as the crystal's primitive cell and folds its bands."]}, "run_times": {"this_calculation": ["The learned potential PET-OMat, first guess at the structure, which DFT may not use (24 atoms): 8 s on 4 vCPUs (AMD EPYC).", "VASP, rVV10 single point, 23 runs (spin-polarised): from 89 s (24 atoms, 18 k-points, light settings) to 34 min (48 atoms, 40 k-points) on 32 vCPUs, summing to 2.9 h.", "The learned potential PET-OMat, finite-difference Hessian to precondition DFT's relaxation, 3 runs: from 13 s (24 atoms) to 20 s (48 atoms) on 4 vCPUs (AMD EPYC), summing to 50 s.", "VASP, rVV10 relaxation, 3 runs (spin-polarised): from 10 min (24 atoms, 36 k-points, 3 steps) to 33 min (48 atoms, 8 k-points, 3 steps) on 32 vCPUs, summing to 54 min.", "VASP, rVV10 single point with band energies (48 atoms, 40 k-points, bands at 158 k-points, spin-polarised): 5.8 h on 32 vCPUs (AMD EPYC).", "Together these used 308 vCPU-hours."]}}